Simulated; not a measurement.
{"material": "Im-3m Nb(100) on P-6m2 WN(10-10)", "family": "joints between two conductors", "design": {"substrate": "WN", "film": "Nb", "fit": 1}, "method": "One abrupt interface between two stoichiometric slabs in vacuum, at 0 K, with the film strained to the substrate. Indices are on the axes of each space group's standard setting. Each crystal was relaxed beforehand in r²SCAN+rVV10 in VASP. The learned potential PET-MAD ranked its faces and endings, and with D3 chose the arrangement, and but for magnetic metals and some other magnets set the film's thinning and inner displacements and each slab's far face, which DFT holds as they are. r²SCAN+rVV10 in our DFT code (PAW, 480 eV, dipole correction) relaxed up to 6 Å on each side of the interface, and the same atoms of each slab alone, for up to three pairs of endings. The values are those of the pair with the highest work of separation less the cost of its two cuts, which is the potential's less what the bare slabs gain in DFT.", "check_against_measurements": {"summary": "The works were compared with published values for 30 pairs. The 6 pairs of solid elements, whose values rest on estimated surface energies, were 0.27 J/m² off (root mean square), but the 24 of a metal on a carbide, nitride or boride, mostly measured as liquid drops and then raised by 28% (the median by which the solid metals' calculated surface energies exceed their liquids' measured surface tensions), were 1.3 J/m² too high on average, and their differences hardly beat predicting none (1.15 against 1.26 J/m²). The work functions of 41 faces, nearly all of elements, were 0.31 eV off, and 0.11 eV too low on average. Works between other compounds, and the distance, are unchecked. About a fifth of the library was added after this comparison: most of its magnets, ordered alloys and semimetals, every crystal of over 24 atoms, and those with Pr, Nd or a noble gas.", "properties": {"work of separation": {"bar": "missed, with an error in a change of 1.18 J/m², against a bar of 0.45 and 1.44 for predicting no change", "least_change_taken_as_resolved": "1.45 J/m²"}, "contact potential": {"bar": "missed, with an error in a change of 0.41 eV, against a bar of 0.30 and 0.82 for predicting no change", "least_change_taken_as_resolved": "0.45 eV"}}}, "warnings": ["Nothing tests how far the two crystals would react in time, or whether this interface could be grown. Other faces, endings or oxygen contents can give very different values."], "substrate": {"formula": "WN", "space_group": "P-6m2", "lattice_lengths_A": [2.845, 2.845, 2.888], "face": "(10-10)", "cells_in_the_ending": 1, "outer_planes_before_relaxing": "N, W at 0.8 Å, N at 2.5 Å", "on_the_relaxed_bare_face": "each element's outermost atom lies at a depth of 0.0 Å for N and 0.7 Å for W", "bare_work_function_eV": 5.08}, "film": {"formula": "Nb", "space_group": "Im-3m", "lattice_lengths_A": [3.294, 3.294, 3.294], "face": "(100)", "cells_in_the_ending": 1, "outer_planes_before_relaxing": "Nb, Nb at 1.6 Å", "note": "The lattice lengths are the unstrained crystal's, and the bare levels the strained film's.", "bare_work_function_eV": 3.9}, "fit": "4 cells of Nb(100) on 5 of WN(10-10), with [010] along [2-423], in 41.1 Å² and 78 atoms; the film is strained by −2.0% and −3.5% in the plane and +3.3% along its normal", "values": {"work_of_separation_J_per_m2": 3.99, "shortest_distance_across_A": 2.06, "contact_potential_eV": -1.18}, "standard_errors": {}, "definitions": {"work_of_separation_J_per_m2": "The energy to part the interface into two relaxed slabs, with the film still strained.", "shortest_distance_across_A": "The shortest distance between an atom of the substrate and one of the film.", "contact_potential_eV": "The film's work function less the substrate's, on the bare faces that join."}, "search": ["the learned potential PET-MAD, with D3's dispersion, relaxed 32 placings, and has a work of separation of 3.77 J/m² for this one", "WN ends, before relaxing and in one cell of its face, in N, W at 0.8 Å, N at 2.5 Å"], "other_endings": [], "bonding": "shortest distance across 2.06 Å (Nb–N, the film's atom first); contacts within 1.17 times their covalent radii and 0.7 Å of both atoms' shortest: Nb–N 14.6 per nm² at 2.06–2.28 Å, Nb–W 4.9 per nm² at 2.81–2.82 Å", "structure": {"cell_A": [[-5.69, 2.888, 0.0], [-2.845, -5.776, 0.0], [0.0, 0.0, 35.84]], "symbols": "W N W N W N W N W N W N W N W N W N W N W N W N W N W N W N W N W N W N W N W N W N W N W N W N W N Nb Nb Nb Nb Nb Nb Nb Nb Nb Nb Nb Nb Nb Nb Nb Nb Nb Nb Nb Nb Nb Nb Nb Nb Nb Nb Nb Nb", "substrate_atoms": 50, "positions_from_the_learned_potential_A": [[-5.69, -2.89, 6.68], [-4.27, -1.45, 7.39], [-4.27, -2.89, 9.05], [-2.85, -1.44, 9.89], [-5.69, -2.89, 11.53], [-4.27, -1.44, 12.35], [-4.27, -2.88, 13.99], [-2.84, -1.44, 14.78], [-5.7, -2.89, 16.41], [-4.29, -1.43, 17.15], [-5.69, -0.0, 6.68], [-4.27, 1.44, 7.39], [-4.27, -0.0, 9.05], [-5.69, -4.33, 9.89], [-5.69, -0.0, 11.53], [-4.27, 1.44, 12.35], [-4.25, -0.0, 13.98], [-5.68, -4.32, 14.78], [-5.69, -0.01, 16.44], [-4.18, 1.44, 17.19], [-2.84, -2.89, 6.68], [-1.42, -1.45, 7.39], [-1.42, -2.89, 9.05], [-5.69, 1.45, 9.89], [-2.84, -2.89, 11.53], [-1.42, -1.44, 12.35], [-1.44, -2.89, 13.98], [-5.68, 1.41, 14.77], [-2.85, -2.9, 16.45], [-1.4, -1.47, 17.14], [-2.84, -0.0, 6.68], [-4.27, -4.33, 7.39], [-1.42, -0.0, 9.05], [-2.85, -4.33, 9.89], [-2.84, 0.0, 11.53], [-4.27, -4.33, 12.35], [-1.42, -0.01, 13.99], [-2.86, -4.34, 14.78], [-2.84, -0.0, 16.45], [-4.26, -4.34, 17.29], [-5.69, 2.89, 6.68], [-7.11, -1.45, 7.39], [-7.11, -2.89, 9.05], [-5.69, -1.44, 9.89], [-8.53, -2.89, 11.53], [-7.11, -1.44, 12.35], [-7.12, -2.89, 13.98], [-5.7, -1.41, 14.77], [-5.69, 2.87, 16.41], [-7.19, -1.46, 17.18], [-2.83, -5.01, 29.16], [-2.11, 0.04, 27.59], [-1.4, -2.12, 25.91], [-2.11, 0.05, 24.2], [-1.39, -2.09, 22.51], [-2.12, 0.01, 20.83], [-1.27, -2.09, 19.11], [-5.67, -3.57, 29.16], [-4.96, 1.49, 27.59], [-4.25, -0.68, 25.91], [-4.96, 1.49, 24.2], [-4.27, -0.71, 22.51], [-4.99, 1.54, 20.86], [-4.4, -0.72, 19.1], [-1.41, -2.13, 29.16], [-3.54, -2.84, 27.59], [-2.83, -5.01, 25.91], [-3.54, -2.84, 24.2], [-2.81, -4.97, 22.5], [-3.53, -2.83, 20.81], [-2.8, -4.73, 19.01], [-4.25, -0.68, 29.16], [-6.38, -1.4, 27.59], [-5.67, -3.56, 25.91], [-6.38, -1.4, 24.2], [-5.68, -3.61, 22.5], [-6.35, -1.47, 20.86], [-5.69, -3.9, 19.02]], "relaxed_positions_A": [[-5.69, -2.89, 6.68], [-4.27, -1.45, 7.39], [-4.27, -2.89, 9.05], [-2.85, -1.44, 9.89], [-5.69, -2.89, 11.53], [-4.27, -1.44, 12.35], [-4.28, -2.88, 14.01], [-2.84, -1.44, 14.79], [-5.7, -2.88, 16.39], [-4.28, -1.44, 17.18], [-5.69, -0.0, 6.68], [-4.27, 1.44, 7.39], [-4.27, -0.0, 9.05], [-5.69, -4.33, 9.89], [-5.69, 0.0, 11.53], [-4.27, 1.44, 12.35], [-4.25, -0.0, 14.0], [-5.67, -4.34, 14.79], [-5.69, 0.0, 16.45], [-4.2, 1.46, 17.23], [-2.84, -2.89, 6.68], [-1.42, -1.45, 7.39], [-1.42, -2.89, 9.05], [-5.69, 1.45, 9.89], [-2.84, -2.89, 11.53], [-1.42, -1.44, 12.35], [-1.44, -2.88, 14.0], [-5.68, 1.4, 14.77], [-2.84, -2.89, 16.46], [-1.4, -1.44, 17.18], [-2.84, -0.0, 6.68], [-4.27, -4.33, 7.39], [-1.42, -0.0, 9.05], [-2.85, -4.33, 9.89], [-2.84, 0.0, 11.53], [-4.27, -4.33, 12.35], [-1.41, -0.01, 14.01], [-2.86, -4.32, 14.78], [-2.85, 0.01, 16.45], [-4.26, -4.33, 17.32], [-5.69, 2.89, 6.68], [-7.11, -1.45, 7.39], [-7.11, -2.89, 9.05], [-5.69, -1.44, 9.89], [-8.53, -2.89, 11.53], [-7.11, -1.44, 12.35], [-7.11, -2.89, 14.0], [-5.71, -1.4, 14.77], [-5.68, 2.88, 16.39], [-7.18, -1.47, 17.22], [-2.83, -5.03, 29.17], [-2.12, 0.03, 27.61], [-1.41, -2.13, 25.92], [-2.12, 0.04, 24.22], [-1.4, -2.11, 22.53], [-2.12, 0.01, 20.87], [-1.3, -2.14, 19.12], [-5.68, -3.58, 29.17], [-4.97, 1.48, 27.61], [-4.25, -0.69, 25.92], [-4.97, 1.48, 24.22], [-4.27, -0.71, 22.53], [-4.99, 1.52, 20.87], [-4.38, -0.68, 19.1], [-1.41, -2.14, 29.17], [-3.54, -2.86, 27.61], [-2.83, -5.02, 25.92], [-3.54, -2.85, 24.22], [-2.82, -4.98, 22.52], [-3.54, -2.84, 20.86], [-2.82, -4.73, 19.01], [-4.26, -0.69, 29.17], [-6.39, -1.41, 27.61], [-5.68, -3.58, 25.92], [-6.39, -1.41, 24.22], [-5.68, -3.61, 22.52], [-6.37, -1.46, 20.87], [-5.69, -3.9, 19.01]], "largest_force_eV_per_A": 0.027}, "run_times": ["structure search with the learned potential PET-MAD and D3 (78 atoms): 111 s on 16 vCPUs (AMD EPYC).", "r²SCAN+rVV10 relaxation of a slab in our DFT code, 2 runs (50 to 78 atoms): 71 to 352 s each on 16 vCPUs (Intel Xeon).", "r²SCAN+rVV10 single point of a slab in our DFT code, 2 runs (50 to 78 atoms): 60 to 191 s each on 16 vCPUs (Intel Xeon).", "r²SCAN+rVV10 relaxation of a slab in our DFT code (28 atoms): 148 s on 16 vCPUs (Intel Xeon).", "r²SCAN+rVV10 single point of a slab in our DFT code (28 atoms): 105 s on 16 vCPUs (Intel Xeon)."]}